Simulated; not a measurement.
{"formula": "Zn2CrN3", "space_group": "Cmc2_1", "property": "band gap", "method": {"name": "HSE06, without phonons or spin–orbit coupling", "program": "dft", "known_error": "In our tests on 44 magnetic insulators of 3d metals, HSE06 missed the measured gap, mostly an edge of absorption, by 0.7 eV on average, and was usually too wide."}, "notes": ["The least direct gap is taken within one spin.", "HSE06's band edges were sought on its k-mesh, at points where the ground state's bands lie at or near their edges, and where its own levels pointed to a narrower gap. So a place that symmetry doesn't fix is usually taken from those bands, and is only rough.", "HSE06 can open a false gap in a magnetic chalcogenide, pnictide or intermetallic compound of V, Cr, Fe, Co or Ni that is really a metal, or make a real gap far too wide: in one of our tests three times the measured one.", "Coordinates of k are in the reciprocal axes of the conventional cell.", "The remaining notes are on the crystal's structure and ground state.", "r²SCAN can give a metal moments that are too large, or that the real one lacks, and can choose the wrong order."], "caution": "The crystal's structure or ground state is in some doubt; see the notes after the results.", "structure": {"cell": {"a": 9.479, "b": 5.532, "c": 5.164}, "sites": [["Zn", "8b", 0.1638, 0.1659, 0], ["Cr", "4a", 0, 0.3333, 0.4866], ["N", "4a", 0, 0.3598, 0.8442], ["N", "8b", 0.1535, 0.183, 0.3928]], "relaxed_in": "r²SCAN", "starting_structure": "a calculated one from the Materials Project"}, "values": {"band_gap_eV": 1.18, "gap_type": "indirect", "valence_top_at": "near k = (0, 0.29, 0)", "conduction_bottom_at": "near k = (0.33, 0.43, 0)", "least_direct_gap_eV": 1.23, "least_direct_gap_at": "near k = (0, 0.29, 0)"}, "ground_state": {"method": "r²SCAN", "program": "dft", "energy_above_hull_meV_per_atom": 42, "band_gap_eV": 0.0, "magnetic_order": "ferromagnetic"}, "notes_on_the_results": {"notes": ["At their nearest, the two edges' k-points lie 0.27 Å⁻¹ apart.", "Both edges belong to the majority spin.", "The structure was relaxed as a metal's, since r²SCAN leaves it no gap.", "The remaining notes are on the crystal's structure and ground state.", "The ground state's bands, in r²SCAN, touch or overlap only slightly, and that functional can close a real gap."]}, "run_times": {"this_property": ["HSE06 single point with band energies (12 atoms, 126 k-points, bands at 14 k-points, spin-polarised): 63 s on 16 vCPUs (AMD EPYC)."]}}